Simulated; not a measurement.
{"formula": "TlBa2AcF8", "space_group": "I-4m2", "property": "electric field gradients and quadrupole couplings", "method": {"name": "r²SCAN", "program": "dft", "known_error": "In our tests on 74 crystals, 83 quadrupole couplings of various elements lay typically 10% from the measured ones, and within 25% four times in five, though small ones can be far off."}, "notes": ["The gradients are for atoms at rest. Vzz is the tensor's principal value of largest size. A coupling is the size of eQVzz/h, for the isotope's tabulated quadrupole moment Q (Stone, IAEA, INDC(NDS)-0833, 2021). A site's number counts its element's sites in the structure's order.", "Spin–orbit coupling is left out, which can move the gradients at and beside Tl. In our tests it moved some heavy elements' by next to nothing, and Bi's in Bi₂Se₃ by over half.", "We haven't compared a gradient at Tl and Ac with measurement, so the known error doesn't cover it.", "The remaining notes are on the crystal's structure and ground state.", "Without spin–orbit coupling, the gap in r²SCAN of a halide of Tl or Pb is typically about 10% too narrow.", "With spin–orbit coupling a gap in r²SCAN is usually too narrow, so it needn't be nearer the real one than the gap without."], "values": {"sites": {"Tl": {"Vzz_1e21_V_per_m2": -1.56, "asymmetry": 0.0}, "Ba1": {"Vzz_1e21_V_per_m2": -7.09, "asymmetry": 0.0, "Vzz_axis": "along c", "isotope": "137Ba", "quadrupole_coupling_size_MHz": 40.4, "highest_NQR_line_MHz": 20.2}, "Ba2": {"Vzz_1e21_V_per_m2": 6.18, "asymmetry": 0.0, "Vzz_axis": "along c", "isotope": "137Ba", "quadrupole_coupling_size_MHz": 35.2, "highest_NQR_line_MHz": 17.6}, "Ac": {"Vzz_1e21_V_per_m2": 5.21, "asymmetry": 0.0}, "F": {"Vzz_1e21_V_per_m2": 0.9, "asymmetry": 0.51}}}, "structure": {"cell": {"a": 6.158, "c": 12.453}, "sites": [["Tl", "2a", 0, 0, 0], ["Ba", "2b", 0, 0, 0.5], ["Ba", "2c", 0, 0.5, 0.25], ["Ac", "2d", 0, 0.5, 0.75], ["F", "16j", 0.2293, 0.2504, 0.6351]], "relaxed_in": "r²SCAN", "starting_structure": "a calculated one from the Alexandria database"}, "ground_state": {"method": "r²SCAN", "program": "dft", "energy_above_hull_meV_per_atom": 26, "magnetic_order": "none"}, "run_times": {"this_property": ["r²SCAN single point with electric field gradients (12 atoms, 144 k-points): 38 s on 4 vCPUs (Intel Xeon)."]}}